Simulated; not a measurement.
{"formula": "Ba5TeSe4", "space_group": "Immm", "property": "surface energy and band edges", "of": {"face": "(1 0 5)", "termination": "Ba5TeSe4, with Ba5TeSe4 at 3.34 Å beneath it as cut"}, "method": {"name": "r²SCAN+rVV10 on a slab, with HSE06 for the band edges that are marked so", "program": "dft", "known_error": "In our tests on ten faces, ionisation energies were on average 0.4 eV off in HSE06 and 0.8 in r²SCAN, and up to 1.1 and 1.7 too low (MgO), and seven faces' affinities 0.3 and 0.4 eV off on average, and up to 0.9 and 1.2; the surface energy is untested."}, "notes": ["The band edges are the crystal's own, and leave out the face's states in the gap.", "The cut breaks 7.1 Ba–Se (3.28 to 3.36 Å) and 1.8 Ba–Te (3.46 Å) bonds per nm², for the two new faces together.", "The slab is bare and stoichiometric. A learned potential (PET-OMat) chose its cut and starting positions, from which r²SCAN+rVV10 relaxed it, with its middle held. A reconstruction may have been missed.", "The remaining notes are on the crystal's structure and ground state.", "The gap in r²SCAN+rVV10 is typically 20 to 30% too narrow, by our tests.", "With spin–orbit coupling a gap in r²SCAN+rVV10 is usually too narrow, so it needn't be nearer the real one than the gap without."], "values": {"surface_energy_J_per_m2": 0.42, "ionisation_energy_eV": 4.53, "electron_affinity_eV": 2.43, "ionisation_energy_hse06_eV": 4.77, "electron_affinity_hse06_eV": 2.21, "gap_at_face_eV": 2.0, "filled_surface_states_above_valence_top_eV": 0.1, "tensile_surface_stress_averaged_over_directions_N_per_m": 0.6, "outer_atoms_move_out_from_slab_middle_A": {"Ba": {"least": -0.12, "greatest": 0.0}, "Se": -0.06, "Te": 0.17}}, "structure": {"cell": {"a": 4.723, "b": 6.708, "c": 23.667}, "sites": [["Ba", "2a", 0, 0, 0], ["Ba", "4i", 0, 0, 0.1987], ["Ba", "4i", 0, 0, 0.3934], ["Te", "2d", 0.5, 0, 0.5], ["Se", "4j", 0.5, 0, 0.1009], ["Se", "4j", 0.5, 0, 0.2971]], "relaxed_in": "r²SCAN+rVV10", "starting_structure": "a calculated one from the Alexandria database", "slab": {"atoms": 60, "thickness_A": 20.1, "surface_cell": {"a": 6.71, "b": 17.05, "gamma": 101.3}}}, "ground_state": {"method": "r²SCAN+rVV10", "program": "dft", "energy_above_hull_meV_per_atom": 14, "magnetic_order": "none"}, "notes_on_the_results": {"notes": ["The values leave out spin–orbit coupling, which takes the crystal's gap from 2.10 to 1.92 eV, and can move both band edges."]}, "run_times": {"this_property": ["The learned potential PET-OMat, first guess at the structure, which DFT may not use (10 atoms): 9 s on 4 vCPUs (AMD EPYC).", "The learned potential PET-OMat, screening and relaxations of candidate slabs, 3 runs (at most 128 atoms): from 32 s (1 face) to 4.7 min (14 faces) on 16 vCPUs, summing to 5.7 min.", "r²SCAN+rVV10 relaxation in a fixed cell, 6 runs (cell with vacuum, 4 steps): from 14 s (20 atoms, 6 k-points) to 41 s (60 atoms, 4 k-points) on 16 vCPUs (AMD EPYC), summing to 2.7 min.", "r²SCAN+rVV10 single point, 7 runs: from 8 s (20 atoms, 3×3×3 k-mesh) to 52 s (60 atoms, 9 k-points, cell with vacuum) on 16 vCPUs (AMD EPYC), summing to 2.7 min.", "r²SCAN+rVV10 single point, 5 runs: from 14 s (10 atoms, 40 k-points) to 39 s (40 atoms, 2 k-points, cell with vacuum) on 4 vCPUs (AMD EPYC), summing to 2.3 min.", "r²SCAN+rVV10 single point with band energies, 3 runs (cell with vacuum): from 40 s (40 atoms, 9 k-points, bands at 14 k-points) to 1.8 min (60 atoms, 5 k-points, bands at 13 k-points) on 16 vCPUs (AMD EPYC), summing to 4.2 min.", "r²SCAN+rVV10 single point with band energies (10 atoms, 25 k-points, bands at 1 k-point): 9 s on 4 vCPUs (AMD EPYC).", "HSE06 single point with band energies (10 atoms, 25 k-points, bands at 5 k-points): 16 s on 16 vCPUs (AMD EPYC).", "HSE06 single point, 3 runs (cell with vacuum): from 32 s (20 atoms, 4 k-points) to 2.1 min (40 atoms, 3 k-points) on 16 vCPUs (AMD EPYC), summing to 3.9 min.", "Together these used 5.4 vCPU-hours.", "These runs were for 3 cuts of its faces together."]}}